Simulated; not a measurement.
{"formula": "SmCrTeO6", "space_group": "P-31c", "property": "effective masses", "method": {"name": "r²SCAN+U without spin–orbit coupling or phonons, as the bare bands' conductivity masses, averaged over each edge's carriers at 300 K", "program": "Our DFT code and BoltzTraP2 26.3.1"}, "notes": ["A carrier's mass is the harmonic mean over directions.", "The distance to the next band is the least at one k-point, among the states within 0.1 eV of the edge.", "The masses are averaged over magnetic domains.", "Real 4f levels, which are left out, can lie within the gap, and then take the place of a band edge.", "The moments are held in their order, which a real crystal may have lost at 300 K. Another order, even of nearly the same energy, can halve or double a heavy mass.", "These masses can depend strongly on the U, and with the same U two codes differed by a quarter in one of our tests. Real carriers in such a crystal may hop as small polarons, which are left out.", "The remaining notes are on the crystal's structure and ground state.", "Sm is calculated as trivalent, with its 4f electrons held in the core, so their moment and levels are left out. Its PAW file is pslibrary's, regenerated with an added f projector that was set by agreement with VASP.", "Sm's empty 4f level may really lie below the conduction band, and narrow the gap.", "In our tests on oxides, the gap in r²SCAN with a U missed measured ones by 0.5 eV on average, and was about as often too wide as too narrow.", "The ground state's values with spin–orbit coupling are our DFT code's without it, plus the changes that VASP finds in r²SCAN+U, since our DFT code can't add it with our PAW files that hold 4f electrons in the core.", "r²SCAN+U can choose the wrong magnetic order, or give one to a crystal that really has none."], "caution": "Some of these results are doubtful; see the notes after them.", "values": {"electron_mass_mₑ": 0.95, "electron_masses_by_direction_mₑ": {"in the ab plane": 0.88, "along c": 1.1}, "electron_density_of_states_mass_mₑ": 0.93, "effective_density_of_conduction_states_at_300_K_per_cm3": 2.3e+19, "distance_to_the_next_conduction_band_of_its_spin_eV": 0.0, "hole_mass_mₑ": 5.3, "hole_masses_by_direction_mₑ": {"in the ab plane": 4.6, "along c": 7.3}, "hole_density_of_states_mass_mₑ": 6.2, "effective_density_of_valence_states_at_300_K_per_cm3": 3.8e+20, "distance_to_the_next_valence_band_of_its_spin_eV": 0.0}, "structure": {"cell": {"a": 5.144, "c": 10.007}, "sites": [["Sm", "2b", 0, 0, 0], ["Cr", "2c", "1/3", "2/3", 0.25], ["Te", "2d", "2/3", "1/3", 0.25], ["O", "12i", 0.009, 0.3702, 0.6427]], "relaxed_in": "r²SCAN+U (U = 1 eV on Cr)", "starting_structure": "a calculated one from the Materials Project"}, "ground_state": {"method": "r²SCAN+U", "program": "our DFT code", "energy_above_hull_meV_per_atom": 0, "magnetic_order_without_4f_moments": "antiferromagnetic"}, "notes_on_the_results": {"notes": ["The magnetic cell is twice as large as the crystal's primitive cell. That folds the bands, so the next band can be the same one, brought from another wavevector."], "on_the_method": {"known_error": "We have no test on magnets or on bands as narrow as its holes', whose masses depend strongly on the functional and the U, and whose real carriers often hop as small polarons."}}, "run_times": {"this_property": ["Our DFT code, r²SCAN+U single point with band energies, 5 runs (36 atoms, 128 k-points, spin-polarised): from 62 s (bands at 38 k-points) to 2.6 min (bands at 250 k-points) on 16 vCPUs (AMD EPYC), summing to 11 min.", "BoltzTraP2, band interpolation and Boltzmann transport (36 atoms, 20 bands, 504 irreducible k-points): 7 s on 4 vCPUs (Intel Xeon).", "Together these used 2.8 vCPU-hours."]}}